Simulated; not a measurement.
{"formula": "Ti4PN3", "space_group": "P6_3/mmc", "property": "orbital make-up of the electronic states", "method": {"name": "r²SCAN, with Löwdin's projections of the states", "program": "our DFT code", "known_error": "In our tests on 61 crystals, our DFT code and VASP agreed within 0.05 eV on a centre and 1 point on a share nine times in ten, but another choice of orbitals often changes a share by 10 to 60% of itself, and typically moves a centre by 0.1 eV, or by 0.3 for an early metal's d and 0.7 for a metal's p."}, "notes": ["Our DFT code projects the states on free atoms' orbitals, made orthogonal by Löwdin's method, and our own script averages over energy, so counts and shares are approximate.", "A shell's centre is the mean energy of the middle 80% of its filled states, over all its element's atoms, and its marks are the means around their 10% and 90% points. Its count includes its share of the bonds, so a formally empty shell has one too.", "What a shell has below the lowest energy that is counted, as in the 2s bands of N, O and F, is left out, so its count can be short.", "Energies are from the Fermi level, and states are counted down to −12 eV. A shell may have gaps between its marks, so its centre is a mean and needn't be a level. Weight in a distant band can pull a mark far out, and the centre too.", "Densities of states are of both spins, and are converged to about 5%, except beside narrow peaks and in dips. Those at the Fermi level are averaged over about 0.1 eV, so beside a steep edge they take in its tail.", "The rest of the states lies in shells that aren't named, such as most elements' outer s, or in no orbital, as between the atoms. Most metals' empty p shells aren't projected on, so their neighbours' counts and shares take in part of that weight."], "values": {"filled_shells": {"Ti 3d": {"electrons_per_atom": 2.6, "centre_eV": -3.54, "lower_mark_eV": -6.6, "upper_mark_eV": -0.5}, "P 3p": {"electrons_per_atom": 3.7, "centre_eV": -3.96, "lower_mark_eV": -6.4, "upper_mark_eV": -1.2}, "N 2p": {"electrons_per_atom": 4.2, "centre_eV": -5.48, "lower_mark_eV": -7.0, "upper_mark_eV": -3.8}}, "states_at_the_fermi_level_per_eV_per_atom": 0.28, "mean_states_per_eV_per_atom_in_ranges_from_the_fermi_level": {"−1.5 to 0 eV": 0.36, "−0.3 to 0 eV": 0.26, "0 to 0.3 eV": 0.32, "0 to 1.5 eV": 0.65}, "shares_at_the_fermi_level_percent": {"Ti 3d": 86, "N 2p": 8, "P 3p": 4, "the rest": 3}, "states_at_the_fermi_level_per_eV_per_atom_of_its_element": {"Ti 3d": 0.49, "P 3p": 0.086, "N 2p": 0.059}}, "structure": {"cell": {"a": 3.06, "c": 21.176}, "sites": [["Ti", "4e", 0, 0, 0.1679], ["Ti", "4f", "1/3", "2/3", 0.0588], ["P", "2c", "1/3", "2/3", 0.25], ["N", "2a", 0, 0, 0], ["N", "4f", "1/3", "2/3", 0.6135]], "relaxed_in": "r²SCAN", "starting_structure": "a calculated one from the Open Quantum Materials Database"}, "ground_state": {"method": "r²SCAN", "program": "our DFT code", "energy_above_hull_meV_per_atom": 54, "magnetic_order": "none"}, "notes_on_the_results": {"notes": ["Within 1.5 eV of the Fermi level the density of states, per eV and atom and averaged over about 0.1 eV, is highest (1.16) at the upper end of that range. Within 1.5 eV of the Fermi level it is lowest (0.20) at the lower end of that range."]}, "run_times": {"this_property": ["Our DFT code, r²SCAN single point with density of states (16 atoms, 507 k-points, 2,500-point k-mesh for the density of states): 22 s on 16 vCPUs (AMD EPYC)."]}}